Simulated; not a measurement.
{"formula": "Cs2UO2(P2O7)", "space_group": "Pmmn", "property": "point defect", "of": {"defect": "Cl on O's site", "site": ["O", "8g", 0.0453, 0.0118, 0.7274]}, "method": {"name": "r²SCAN supercell at one k-point, searched from several starting structures in PBEsol, corrected for its size, and set against HSE06's band edges", "program": "VASP 6.6.1, with our DFT code for the band edges and the permittivity, and pydefect 0.10.1 for the correction"}, "notes": ["Charges from +1 to −1 were calculated, in a supercell of 112 atoms whose images lie 12.4 Å apart. There, at one mean-value k-point, away from Γ, VASP relaxed eleven defect structures with PBEsol, and then, with r²SCAN, the best at each charge that the defect held. A relaxation stops, often at its first step in the second functional, once it is predicted to gain under 4 meV more in the first or 8 meV in the second, and that gain is counted. One that runs out of steps may have up to 50 meV left. The size correction (after Kumagai and Oba) uses a static permittivity of 5.4 to 9.0 by axis. Of three sites it is on the one that is lowest at a charge of +1, by 0.87 and 1.78 eV in PBEsol. Its other charges were started only there, and on another site its levels may differ. Of the seven sites that O has, only three were calculated.", "The band edges are HSE06's, by our DFT code, 4.4 eV apart. Aligned by the mean electrostatic potential, HSE06's valence-band top lies 0.84 eV below r²SCAN's, and its conduction-band bottom 0.99 eV above r²SCAN's, whose gap is 2.52 eV with the supercell's settings. These values leave out spin–orbit coupling, which narrows the ground state's gap by 0.21 eV. Unless it is said below, a deep level stays put while those edges move, so its depth changes by that edge's shift.", "Only the nearest neighbours are listed, so longer bonds may be left out.", "The remaining notes are on the crystal's structure and ground state.", "Where empty 5f levels set the gap, that in r²SCAN can be far narrower than a hybrid functional's, and we haven't tested it against measurement.", "With spin–orbit coupling a gap in r²SCAN is usually too narrow, so it needn't be nearer the real one than the gap without."], "caution": "Some of these results are doubtful; see the notes after them.", "values": {"stable_charges": null, "transition_levels": null, "formation_energy_with_fermi_level_at_valence_band_top_eV": null, "formation_energy_with_fermi_level_in_mid_gap_eV": null}, "structure": {"origin_choice": 2, "cell": {"a": 12.691, "b": 12.835, "c": 6.192}, "sites": [["Cs", "4e", 0.25, 0.0737, 0.4832], ["Cs", "4f", 0.5719, 0.25, 0.4926], ["U", "4c", 0, 0, 0], ["P", "4e", 0.25, 0.6328, 0.9938], ["P", "4f", 0.1313, 0.25, 0.9879], ["O", "2a", 0.25, 0.25, 0.0862], ["O", "2b", 0.25, 0.75, 0.0909], ["O", "4e", 0.25, 0.6331, 0.754], ["O", "4f", 0.1325, 0.25, 0.7483], ["O", "8g", 0.0453, 0.0118, 0.7274], ["O", "8g", 0.0811, 0.1535, 0.0942], ["O", "8g", 0.1515, 0.5849, 0.1004]], "relaxed_in": "r²SCAN", "starting_structure": "a calculated one from the Materials Project"}, "ground_state": {"method": "r²SCAN", "program": "our DFT code", "energy_above_hull_meV_per_atom": 0, "magnetic_order": "none"}, "notes_on_the_results": {"notes": ["The defect's levels aren't settled, since at a charge of −1 a run didn't finish or didn't settle.", "The study goes on without counting those runs of the defect, so none of the numbers below is settled. That leaves no calculated state at a charge of −1, though one there may be stable. It may lie far lower, so any formation energy below may be far too high, and any charge beyond those that were calculated is a guess. As the Fermi level rises through the gap, the defect's charge goes from +1 to 0. (+1/0) lies 2.03 eV above the valence-band top and 2.32 eV below the conduction-band bottom. A missing state could only deepen the donor level.", "At a charge of +1, it has 1 U at 2.44 Å, 1 O at 2.74 Å and 1 Cs at 3.29 Å, where O had 1 U at 1.79 Å and 1 Cs at 3.11 Å, and lies 0.5 Å off the site. At a charge of 0, with one unpaired electron and 89% of the atoms' spin on one U, it has 1 U at 2.56 Å, 1 O at 2.78 Å and 2 Cs at 3.19 to 3.57 Å, where O had 1 U at 1.79 Å and 2 Cs at 3.11 to 3.64 Å, and lies 0.6 Å off the site.", "Formation energy, not settled: 0.69 eV with the Fermi level in mid-gap (−1.34 eV at the valence-band top and 0.69 eV at the conduction-band bottom), under the conditions of growth that favour the defect most, with chemical potentials, counted from the elements at 0 K, of −1.44 eV for Cl and −2.11 eV for O, in equilibrium with solid CsCl from the Materials Project and solid CsU(PO₄)₂ from OQMD. Where the energy is below zero, the defect would form until it had moved the Fermi level.", "At a charge of +1 the defect can capture an electron from the conduction-band bottom, which frees 2.32 eV. Its luminescence isn't settled, since its levels aren't, so these numbers are only for information. The atoms then move, by 4.5 amu^½ Å in mass-weighted distance, and give 0.84 eV to phonons, so the emission peaks at 1.48 eV. Of that relaxation, 0.30 eV is the correction for the cell's size, mostly for the ions' polarisation beyond it. The motion and its forces are only those within the cell. By the forces that set off that motion, the phonons' mean energy is 67 meV, and so the Huang–Rhys factor is 13. That makes the band 0.56 eV wide at half its height in the cold, and 0.60 eV at 300 K. The two states' parabolas cross 0.66 eV up, which is the classical barrier to capture without light. Any error in HSE06's gap passes into these energies.", "Much of the conduction-band bottom lies on U, whose 5f levels r²SCAN misplaces, so the defect's levels are less sure than usual.", "The remaining notes are on the crystal's structure and ground state.", "The ground state's band edges weren't searched for again with spin–orbit coupling, so its gap with that may be too wide."], "on_the_method": {"known_error": "Twenty donors' levels were 0.15 eV from measured ones on average, but the seven deeper than 0.1 eV were 0.4 off and the worst 1.4; formation energies were 0.5 eV off for Schottky and Frenkel pairs, nearly all in halides, and a like calculation of neutral oxygen vacancies was 0.8 eV off."}}, "run_times": {"this_property": ["Our DFT code, r²SCAN single point (56 atoms, 12 k-points): 32 s on 4 vCPUs (AMD EPYC).", "Our DFT code, HSE06 single point with band energies (56 atoms, 6 k-points, bands at 1 k-point): 3.2 min on 32 vCPUs (AMD EPYC).", "Our DFT code, r²SCAN single point with band energies (56 atoms, 45 k-points, bands at 4 k-points): 20 s on 16 vCPUs (AMD EPYC).", "Our DFT code, r²SCAN DFPT Γ-point phonons, permittivity and Born charges with their ground state (56 atoms, 24 k-points, 96-point k-mesh for the field's response in a reduced basis): 73 min on 32 vCPUs (AMD EPYC).", "pydefect, finite-size charge corrections, 11 runs: 2 to 4 s each on 4 vCPUs, summing to 34 s.", "Its runs, timed or not, include those on the perfect crystal, and any on an element, but not those behind its hull of competing phases."]}}